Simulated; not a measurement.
{"formula": "Y4OsCl4", "space_group": "C2/c", "property": "Mössbauer parameters", "of": {"nucleus": "189Os"}, "method": {"name": "r²SCAN+rVV10", "program": "dft", "known_error": "These runs use's own PAW data, which differ from the ground state's."}, "notes": ["The parameters are for atoms at rest. Velocities are for the γ ray of 36.2 keV. The coupling is eQVzz, for the ground level's tabulated quadrupole moment Q of +860 mb (Stone, IAEA, INDC(NDS)-0833, 2021).", "The isomer shift is against a source of ¹⁸⁹Ir, from the density at the nucleus by a straight line that is fitted to the measured shifts of 5 sites. So few sites, none of them in an alloy, make the known error itself unsure, and three of them are complex ions, which we calculated in salts of our own choice. We haven't compared this nucleus's calculated couplings with measured ones.", "Spin–orbit coupling is left out, which can move the gradients at and beside Os. In our tests it moved some heavy elements' by next to nothing, and Bi's in Bi₂Se₃ by over half.", "The remaining notes are on the crystal's structure and ground state.", "With spin–orbit coupling a gap in r²SCAN+rVV10 is usually too narrow, so it needn't be nearer the real one than the gap without."], "caution": "The crystal's structure or ground state is in some doubt; see the notes after the results.", "values": {"sites": {"Os": {"isomer_shift_mm_per_s": -1.6, "quadrupole_coupling_mm_per_s": 10.9, "Vzz_1e21_V_per_m2": 15.3, "asymmetry": 0.13, "Vzz_axis": "along c"}}}, "structure": {"cell": {"a": 12.072, "b": 11.901, "c": 6.491, "beta": 90.37}, "sites": [["Y", "8f", 0.0771, 0.1842, 0.4873], ["Y", "8f", 0.1821, 0.0773, 0.0089], ["Os", "4e", 0, 0.9927, 0.25], ["Cl", "8f", 0.1206, 0.3035, 0.1014], ["Cl", "8f", 0.1958, 0.3844, 0.6014]], "relaxed_in": "r²SCAN+rVV10", "starting_structure": "a calculated one from the Open Quantum Materials Database"}, "ground_state": {"method": "r²SCAN+rVV10", "program": "dft", "energy_above_hull_meV_per_atom": 0, "magnetic_order": "none"}, "notes_on_the_results": {"notes": ["By Löwdin's projections in the DFT code, Os's d orbitals hold 6.99 electrons, and dxy + dx²−y² − (dxz + dyz)/2 − dz² is +0.03, with z along the axis of Vzz. These counts move charge from anions to cations, so they compare only between sites with like neighbours, and to about 0.03 electron. A positive imbalance makes Vzz more positive, but uneven p orbitals, which aren't counted, often outweigh it.", "The remaining notes are on the crystal's structure and ground state.", "At its size, the gap in r²SCAN+rVV10 is typically 20 to 40% too narrow, by our tests, and can be under half the real one."]}, "run_times": {"this_property": ["r²SCAN+rVV10 single point with electric field gradients (18 atoms, 90 k-points): 39 s on 4 vCPUs (Intel Xeon).", "r²SCAN+rVV10 single point (18 atoms, 90 k-points): 24 s on 16 vCPUs (Intel Xeon).", "Together these used 9.0 vCPU-minutes."]}}